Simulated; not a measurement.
{"formula": "BaCuSi2As3", "space_group": "Pnma", "property": "relaxed structure and formation energy", "method": {"name": "r²SCAN", "program": "dft", "known_error": "On compounds other than oxides and halides in our tests, it missed measured formation enthalpies by 0.06 eV per atom and volumes by 1.6% on average. Its competing phases and elements may have used any of our builds. Put on one zero, their energies agreed within 0.13 meV per atom in nine of ten, but about one magnetic run in fifty ended in another state."}, "notes": ["The hull is built from a list of measured and predicted phases of these elements, in the same method. Most of those were relaxed by a learned potential and then loosely by DFT, which in a few left the potential's cell as it was.", "In our tests the cohesive energies of 22 transition metals missed by 0.4 eV per atom on average, and a compound carries its elements' errors in proportion.", "A label such as As1 counts that element's sites, in the structure's order.", "Our list of phases has no other structure of this formula, so none was compared."], "values": {"formation_energy_eV_per_atom": -0.508, "energy_above_hull_meV_per_atom": 2, "cohesive_energy_eV_per_atom": 3.92, "band_gap_eV": 0.82, "gap_is_direct": false, "least_direct_gap_eV": 0.99, "density_g_per_cm3": 4.94, "volume_Å3_per_atom": 23.14, "magnetic_order": "none", "dimensions_of_bonding": 3, "is_polar": false, "nearest_neighbours_Å": {"Si–Si": 2.34, "Si–As": 2.37, "Cu–As": 2.46, "Ba–As": 3.3}, "neighbours": {"Ba": "8 As at 3.30 to 3.56 Å and 1 Cu at 3.48 Å", "Cu": "4 As (3 at 2.46 and 1 at 3.00 Å) and 2 Si at 2.64 Å [CuAs₄ tetrahedron, uneven bonds, angles 99 to 116°]", "Si": "1 Si at 2.34 Å, 3 As (1 at 2.37, 1 at 2.38 and 1 at 2.39 Å) and 1 Cu at 2.64 Å [SiAs₃, with angles of 103, 116 and 123°]", "As1": "2 Si at 2.37 Å, 2 Cu at 2.46 and 3.00 Å and 2 Ba at 3.30 and 3.38 Å", "As2": "2 Si at 2.38 and 2.39 Å, 1 Cu at 2.46 Å and 3 Ba (1 at 3.45, 1 at 3.47 and 1 at 3.56 Å)"}, "lowest_mixture_of_other_formulas": [{"formula": "BaSiAs2", "space_group": "C2/c", "share_of_atoms": 0.571, "formation_energy_eV_per_atom": -0.815, "structure_is_from": "Alexandria"}, {"formula": "Cu4Si", "space_group": "P2_13", "share_of_atoms": 0.179, "formation_energy_eV_per_atom": -0.081, "structure_is_from": "our own calculations"}, {"formula": "SiAs", "space_group": "Cmc2_1", "share_of_atoms": 0.143, "formation_energy_eV_per_atom": -0.124, "structure_is_by_analogy": true}, {"formula": "SiAs2", "space_group": "Pbam", "share_of_atoms": 0.107, "formation_energy_eV_per_atom": -0.113, "structure_is_from": "the Materials Project"}], "energy_above_that_mixture_meV_per_atom": 2}, "structure": {"cell": {"a": 13.529, "b": 10.498, "c": 4.562}, "sites": [["Ba", "4c", 0.247, 0.25, 0.0009], ["Cu", "4c", 0.0378, 0.25, 0.5584], ["Si", "8d", 0.0151, 0.5604, 0.7886], ["As", "4c", 0.4275, 0.25, 0.5129], ["As", "8d", 0.1325, 0.0513, 0.4984]], "relaxed_in": "r²SCAN", "before_relaxation": {"source": "a calculated one from the Open Quantum Materials Database", "space_group": "Pnma", "cell": {"a": 13.439, "b": 10.566, "c": 4.609}, "sites": [["Ba", "4c", 0.2472, 0.25, 0.0027], ["Cu", "4c", 0.0404, 0.25, 0.565], ["Si", "8d", 0.0144, 0.5599, 0.7884], ["As", "4c", 0.4274, 0.25, 0.5134], ["As", "8d", 0.1355, 0.0495, 0.4988]]}}, "notes_on_the_results": {"notes": ["DFT reaches this structure both by itself and after a learned potential has taken the relaxation's first steps. No distortion of lower symmetry was looked for, except any that an order of spins or orbitals brings, so the crystal may be unstable against one.", "Through its 8 As, Ba shares faces with 2 Ba, edges with 4 Ba, 3 Cu and 2 Si, and corners with 4 Cu and 12 Si. Through its 4 As, Cu shares edges with 3 Ba and 2 Si, and corners with 4 Ba, 2 Cu (Cu–As–Cu 113°) and 4 Si. Through its 3 As, Si shares edges with 1 Ba, 1 Cu and 1 Si, and corners with 6 Ba, 2 Cu and 1 Si (Si–As–Si 114°).", "The formation energy is relative to bcc Ba, fcc Cu, diamond Si and black As (not its usual form).", "No moments survive from a start with parallel spins.", "The band gap is indirect, from a point near k = (0.11, 0, 0.38) to Γ. The least direct gap lies at Γ. Here k is in the reciprocal axes of the conventional cell.", "At its size, the gap in r²SCAN is typically 20 to 40% too narrow, by our tests, and can be under half the real one."]}, "run_times": {"relaxation_and_ground_state": ["The learned potential PET-MAD, first guess at the structure, which DFT may not use (28 atoms): 14 s on 4 vCPUs (AMD EPYC).", "r²SCAN single point, 2 runs (28 atoms, 16 k-points, spin-polarised): 50 to 52 s each on 4 vCPUs (Intel Xeon).", "r²SCAN single point, 3 runs (28 atoms): from 14 s to 21 s (both of those: 64 k-points) on 16 vCPUs, summing to 54 s.", "r²SCAN relaxation, 4 runs (28 atoms): from 8 s (16 k-points, 2 steps) to 40 s (16 k-points, 8 steps) on 16 vCPUs, summing to 85 s.", "r²SCAN single point with band energies, 2 runs (28 atoms, 40 k-points): 23 s (bands at 15 k-points) and 50 s (bands at 65 k-points) on 16 vCPUs.", "Together these used 64 vCPU-minutes."]}}